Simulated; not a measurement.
{"formula": "Li2PtBr6", "space_group": "P-31m", "property": "effective masses", "method": {"name": "r²SCAN+rVV10 without spin–orbit coupling or phonons, as the bare bands' conductivity masses, averaged over each edge's carriers at 300 K", "program": "The DFT code and BoltzTraP2 26.3.1", "known_error": "In our tests against HSE06 with spin–orbit coupling, r²SCAN's mean masses were 8% off for the electrons of 12 semiconductors and 13% off for the holes of nine, which were mostly too light."}, "notes": ["A carrier's mass is the harmonic mean over directions.", "The distance to the next band is the least at one k-point, among the states within 0.1 eV of the edge.", "Spin–orbit coupling on its heavy atoms can change the masses markedly.", "The remaining notes are on the crystal's structure and ground state.", "In our tests on compounds of Rh, Ir, Pd, Pt or Au with oxygen or a halogen, the gap in r²SCAN+rVV10 was typically 30 to 50% narrower than HSE06's, which may itself be too wide."], "structure": {"cell": {"a": 6.504, "c": 6.27}, "sites": [["Li", "2c", "1/3", "2/3", 0], ["Pt", "1a", 0, 0, 0], ["Br", "6k", 0.3109, 0, 0.2313]], "relaxed_in": "r²SCAN+rVV10", "starting_structure": "a calculated one, made by putting other elements into a structure from the Materials Project or the Crystallography Open Database and relaxing it with the learned potential PET-OMat"}, "values": {"electron_mass_mₑ": 2.6, "electron_masses_by_direction_mₑ": {"in the ab plane": 3.9, "along c": 1.6}, "electron_density_of_states_mass_mₑ": 8.1, "effective_density_of_conduction_states_at_300_K_per_cm3": 5.8e+20, "conduction_bottom_at": "L", "distance_to_the_next_conduction_band_eV": 0.01, "hole_mass_mₑ": 2.0, "hole_masses_by_direction_mₑ": {"in the ab plane": 2.6, "along c": 1.4}, "hole_density_of_states_mass_mₑ": 4.4, "effective_density_of_valence_states_at_300_K_per_cm3": 2.3e+20, "valence_top_at": "M", "distance_to_the_next_valence_band_eV": 0.04}, "ground_state": {"method": "r²SCAN+rVV10", "program": "dft", "energy_above_hull_meV_per_atom": 0, "magnetic_order": "none"}, "run_times": {"this_property": ["r²SCAN+rVV10 single point with band energies, 2 runs (9 atoms, 4×4×4 k-mesh): 11 s (bands at 42 k-points) and 15 s (bands at 44 k-points) on 4 vCPUs (Intel Xeon).", "r²SCAN+rVV10 single point with band energies, 4 runs (9 atoms, 4×4×4 k-mesh): from 7 s (bands at 270 k-points) to 17 s (bands at 320 k-points) on 16 vCPUs, summing to 45 s.", "BoltzTraP2, band interpolation and Boltzmann transport (9 atoms, 7 bands, 575 irreducible k-points): 32 s on 4 vCPUs (AMD EPYC).", "Together these used 16 vCPU-minutes."]}}